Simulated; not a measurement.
{"formula": "Ca3MgPa2N6", "space_group": "C2/m", "property": "relaxed structure and formation energy", "method": {"name": "r²SCAN", "program": "dft", "known_error": "On compounds of Pa to Cm in our tests, with or without rVV10, it missed over 50 measured formation enthalpies by 0.07 to 0.08 eV per atom and 147 volumes by 2.2% on average. Its competing phases and elements may have used any of our builds. Put on one zero, their energies agreed within 0.13 meV per atom in nine of ten, but about one magnetic run in fifty ended in another state."}, "notes": ["A learned potential took the relaxation's first steps, and DFT finished it. No distortion of lower symmetry was looked for, except any that an order of spins or orbitals brings, so the crystal may be unstable against one.", "The values with spin–orbit coupling rest on a further run, with no atom moved. All the others leave it out. With Pa to Cm we haven't tested the coupling's effect on the formation energy against measurement, and it can differ much between functionals and between programs.", "The hull is built from a list of measured and predicted phases of these elements, in the same method. Most of those were relaxed by a learned potential and then loosely by DFT, which in a few left the potential's cell as it was.", "In our tests the cohesive energies of Th to Cm missed by up to 1 eV per atom.", "A label such as Ca1 counts that element's sites, in the structure's order.", "Our list of phases has no other structure of this formula, so none was compared.", "Few compounds of Pa have been made, so a missing competing phase is likelier than usual.", "Protactinium has no stable isotope, so this crystal is radioactive.", "The gap in r²SCAN is typically 20 to 30% too narrow, by our tests.", "With spin–orbit coupling a gap in r²SCAN is usually too narrow, so it needn't be nearer the real one than the gap without."], "structure": {"cell": {"a": 14.812, "b": 3.538, "c": 6.947, "beta": 104.7}, "sites": [["Ca", "2a", 0, 0, 0], ["Ca", "4i", 0.34, 0, 0.6661], ["Mg", "2c", 0, 0, 0.5], ["Pa", "4i", 0.3401, 0, 0.1839], ["N", "4i", 0.1627, 0, 0.6013], ["N", "4i", 0.1762, 0, 0.0586], ["N", "4i", 0.49, 0, 0.2511]], "relaxed_in": "r²SCAN", "before_relaxation": {"source": "a calculated one from the Alexandria database", "space_group": "C2/m", "cell": {"a": 14.89, "b": 3.554, "c": 6.979, "beta": 104.69}, "sites": [["Ca", "2a", 0, 0, 0], ["Ca", "4i", 0.34, 0, 0.6659], ["Mg", "2c", 0, 0, 0.5], ["Pa", "4i", 0.3399, 0, 0.1834], ["N", "4i", 0.1634, 0, 0.6028], ["N", "4i", 0.1765, 0, 0.0567], ["N", "4i", 0.4901, 0, 0.2508]]}}, "values": {"formation_energy_eV_per_atom": -1.568, "energy_above_hull_meV_per_atom": 46, "cohesive_energy_eV_per_atom": 5.69, "band_gap_eV": 1.54, "gap_is_direct": false, "least_direct_gap_eV": 1.68, "density_g_per_cm3": 6.51, "volume_Å3_per_atom": 14.67, "magnetic_order": "none", "formation_energy_with_spin_orbit_eV_per_atom": -1.585, "band_gap_with_spin_orbit_eV": 1.44, "least_direct_gap_with_spin_orbit_eV": 1.58, "dimensions_of_bonding": 3, "is_polar": false, "nearest_neighbours_Å": {"Pa–N": 2.15, "Mg–N": 2.33, "Ca–N": 2.44}, "neighbours": {"Ca1": "6 N (4 at 2.52 and 2 at 2.54 Å) [CaN₆ octahedron, angles 83 to 97°]", "Ca2": "6 N at 2.44 to 2.66 Å [CaN₆ octahedron, angles 81 to 96°]", "Mg": "6 N (2 at 2.33 and 4 at 2.45 Å) [MgN₆ octahedron, angles 85 to 95°]", "Pa": "6 N at 2.15 to 2.41 Å, 2 Mg at 3.30 Å, 6 Ca at 3.35 to 3.60 Å and 4 Pa (2 at 3.54 and 2 at 3.65 Å) [PaN₆ octahedron, uneven bonds, angles 80 to 99°]", "N1": "2 Pa at 2.32 Å, 1 Mg at 2.33 Å and 3 Ca (1 at 2.55 and 2 at 2.56 Å)", "N2": "3 Pa (1 at 2.36 and 2 at 2.41 Å) and 3 Ca (1 at 2.54 and 2 at 2.66 Å)", "N3": "1 Pa at 2.15 Å, 3 Ca (1 at 2.44 and 2 at 2.52 Å) and 2 Mg at 2.45 Å"}, "shortest_distances_of_other_pairs_Å": {"Ca–Ca": 3.37, "Ca–Mg": 3.39, "Mg–Mg": 3.54}, "lowest_mixture_of_other_formulas": [{"formula": "Ca2PaN3", "space_group": "Fddd", "share_of_atoms": 0.75, "formation_energy_eV_per_atom": -1.677, "structure_is_by_analogy": true}, {"formula": "Mg2PaN3", "space_group": "Immm", "share_of_atoms": 0.25, "formation_energy_eV_per_atom": -1.424, "structure_is_by_analogy": true}], "energy_above_that_mixture_meV_per_atom": 46}, "notes_on_the_results": {"notes": ["Through its 6 N, Ca1 shares edges with 6 Ca, 2 Mg and 4 Pa, and corners with 4 Mg and 2 Pa. Through its 6 N, Ca2 shares edges with 6 Ca, 2 Mg and 4 Pa, and corners with 1 Mg and 5 Pa. Through its 6 N, Mg shares edges with 6 Ca, 2 Mg and 4 Pa, and corners with 6 Ca. Through its 6 N, Pa shares edges with 6 Ca, 2 Mg and 4 Pa, and corners with 6 Ca.", "The formation energy is relative to fcc Ca, hcp Mg, tetragonal Pa and N₂ molecules.", "No moments survive from a start with parallel spins.", "The band gap is indirect, from the zone-boundary point k = (1, 0, −0.5) to the zone-boundary point k = (1, 0, 0). The least direct gap lies at a point near k = (0.67, 0, −0.02). Here k is in the reciprocal axes of the conventional cell."]}, "run_times": {"relaxation_and_ground_state": ["The learned potential PET-MAD, first guess at the structure, which DFT may not use (12 atoms): 13 s on 4 vCPUs (AMD EPYC).", "r²SCAN single point, 3 runs (12 atoms): from 5 s (36 k-points) to 26 s (240 k-points) on 4 vCPUs, summing to 41 s.", "r²SCAN relaxation (12 atoms, 60 k-points, 6 steps): 14 s on 4 vCPUs (AMD EPYC).", "r²SCAN single point with band energies, 3 runs (12 atoms, 60 k-points): from 6 s (bands at 11 k-points) to 12 s (bands at 87 k-points) on 4 vCPUs (AMD EPYC), summing to 25 s.", "r²SCAN+SOC single point with band energies, 2 runs (12 atoms, 36 k-points): 10 s (bands at 12 k-points) and 11 s (with a search for the band edges over many further k-points) on 16 vCPUs (Intel Xeon).", "Together these used 12 vCPU-minutes."]}}